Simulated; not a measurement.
{"material": "MoB on Ge(111)", "family": "metallic compounds on silicon and germanium", "design": {"semiconductor": "Ge", "face": "(111)", "contact": "MoB"}, "name": "MoB on Ge(111)", "semiconductor": "Ge", "semiconductor_face": "(111)", "contact": "MoB", "contact_structure": "relaxed from COD 9008953", "contact_space_group": "I4_1/amd", "spin": "none, so any magnetic order is left out", "terminating_element": null, "segregated_element": null, "method": "Periodic cells of alternating semiconductor and contact, each with two interfaces and its own orientation of the contact, which takes the strain. The learned potential PET-MAD chose each cell's endings and arrangement. Our DFT code then relaxed all but the semiconductor's middle in r²SCAN (PAW, 480 eV). A barrier joins r²SCAN's Fermi level to the bulk's HSE06 band edges through the electrostatic potential in that middle, with spin–orbit coupling in the valence edge. It and the interface energy are means of the cell's two interfaces. The interface energy is against the bulk semiconductor and the strained contact, whose strain energy is the learned potential's, at the chemical potentials given, which are in the middle of any range that is left free, and against the pure element for any added atoms. That with no reservoir has each cell at the potentials that favour it least, of those that the two crystals allow. A relaxation has settled once its forces are under 0.12 eV/Å and the next step promises under 0.03 eV, or once they are under 0.35 eV/Å and two steps have gained under 0.03 eV.", "check_against_measurements": {"summary": "This method failed its comparison with measurements on such contacts. Against published barriers of 12 compound contacts on Si and Ge, half of them sputtered nitrides and most with one reading, it was 0.30 eV off (root mean square). The difference between two contacts was 0.36 eV off, which is worse than the 0.26 eV of predicting none, and had the right sign in only 7 of 18 pairs that differ by 0.2 eV or more. Three of the nitrides, including the worst miss, had an amorphous layer at the interface, which the calculation lacks, but it fails without them too. SiGe and interface energies are unchecked. So these values are this method's, and aren't known to be a real contact's.", "properties": {}}, "known_limit": "In the comparison with measurements, six of the seven contacts on Ge whose electron barriers were calculated under 0.35 eV measure 0.49 to 0.60 eV. So a low calculated electron barrier on Ge, or a high one for holes, is probably not a real contact's.", "notes": ["with one cell, the barrier is that of the arrangement found, and another search could give a different one", "every interface is clean and at 0 K; the search lets the outer 3 to 4 Å of each crystal mix, which for a reactive metal can take up most or all of the contact, as that may be only 11 Å thick", "the search is short and can miss the lowest arrangement, and the barriers have no image lowering or band bending", "the k-mesh is shifted to leave out the zone's centre, so states at a band's very edge aren't sampled; a negative barrier means that the Fermi level lies in the band, and its size is rough", "VASP supplied the band edges' small steps from the k-mesh to the true extrema, and the spin–orbit shift"], "caution": "Some of these results are doubtful; see the notes after them.", "electron_barrier_eV": 0.67, "hole_barrier_eV": -0.02, "hse06_band_gap_eV": 0.65, "interface_energy_J_per_m2": 1.6, "interface_energy_with_no_reservoir_J_per_m2": 1.6, "values_are": "means over the cells", "cells_without_a_result": 0, "barrier_standard_error_eV": 0.14, "barrier_standard_error_is": "from the 0.14 eV by which such a contact's cells usually scatter", "chemical_potentials_against_the_elements_eV": {"Ge": 0.0, "Mo": -0.53, "B": -0.53}, "cells": [{"contact_face": "(001)", "contact_strains_percent": [2.5, -6.6], "area_angstrom2": 111.6, "formula": "B72Ge120Mo72", "electron_barrier_eV": 0.67, "hole_barrier_eV": -0.02, "interface_energy_J_per_m2": 1.6, "k_mesh": [4, 2, 1], "largest_force_eV_per_angstrom": 0.119, "relaxation_settled": true, "thickest_mixed_layer_angstrom": 0.0, "contact_atoms": 144, "contact_atoms_over_3.6_angstrom_from_the_semiconductors": 96, "structure_from_the_learned_potential": {"lattice_angstrom": [[0.0, 6.951, 0.0], [-16.053, 0.0, 0.0], [1.073, 1.818, 36.859]], "species": ["Mo", "Mo", "Mo", "Mo", "Mo", "Mo", "Mo", "Mo", "Mo", "Mo", "Mo", "Mo", "B", "B", "B", "B", "B", "B", "B", "B", "B", "B", "B", "B", "B", "B", "B", "B", "B", "B", "B", "B", "B", "B", "B", "B", "Mo", "Mo", "Mo", "Mo", "Mo", "Mo", "Mo", "Mo", "Mo", "Mo", "Mo", "Mo", "Ge", "Ge", "Ge", "Ge", "Ge", "Ge", "Ge", "Ge", "Ge", "Ge", "Ge", "Ge", "Ge", "Ge", "Ge", "Ge", "Ge", "Ge", "Ge", "Ge", "Ge", "Ge", "Ge", "Ge", "Ge", "Ge", "Ge", "Ge", "Ge", "Ge", "Ge", "Ge", "Ge", "Ge", "Ge", "Ge", "Ge", "Ge", "Ge", "Ge", "Ge", "Ge", "Ge", "Ge", "Ge", "Ge", "Ge", "Ge", "Ge", "Ge", "Ge", "Ge", "Ge", "Ge", "Ge", "Ge", "Ge", "Ge", "Ge", "Ge", "Ge", "Ge", "Ge", "Ge", "Ge", "Ge", "Ge", "Ge", "Ge", "Ge", "Ge", "Ge", "Ge", "Ge", "Ge", "Ge", "Ge", "Ge", "Ge", "Ge", "Ge", "Ge", "Ge", "Ge", "Ge", "Ge", "Ge", "Ge", "Ge", "Ge", "Ge", "Ge", "Ge", "Ge", "Ge", "Ge", "Ge", "Ge", "Ge", "Ge", "Ge", "Ge", "Ge", "Ge", "Ge", "Ge", "Ge", "Ge", "Ge", "Ge", "Ge", "Ge", "Ge", "Ge", "Ge", "Ge", "Ge", "Ge", "Ge", "Ge", "Mo", "Mo", "Mo", "Mo", "Mo", "Mo", "Mo", "Mo", "Mo", "Mo", "Mo", "Mo", "B", "B", "B", "B", "B", "B", "B", "B", "B", "B", "B", "B", "B", "B", "B", "B", "B", "B", "B", "B", "B", "B", "B", "B", "Mo", "Mo", "Mo", "Mo", "Mo", "Mo", "Mo", "Mo", "Mo", "Mo", "Mo", "Mo", "Mo", "Mo", "Mo", "Mo", "Mo", "Mo", "Mo", "Mo", "Mo", "Mo", "Mo", "Mo", "B", "B", "B", "B", "B", "B", "B", "B", "B", "B", "B", "B", "B", "B", "B", "B", "B", "B", "B", "B", "B", "B", "B", "B", "Mo", "Mo", "Mo", "Mo", "Mo", "Mo", "Mo", "Mo", "Mo", "Mo", "Mo", "Mo"], "cartesian_positions_angstrom": [[-2.048, 0.081, -15.444], [-0.685, 4.133, -15.432], [-3.394, 2.978, -15.428], [-4.732, 5.872, -15.424], [-7.407, 4.721, -15.404], [-6.06, 1.826, -15.41], [-15.415, 1.242, -15.406], [-14.079, 5.279, -15.388], [-8.752, 0.665, -15.378], [-12.747, 2.391, -15.377], [-11.406, 6.44, -15.353], [-10.081, 3.556, -15.349], [-2.719, 5.002, -14.722], [-4.06, 0.952, -14.7], [-1.376, 2.115, -14.694], [-6.743, 6.748, -14.677], [-0.036, 6.154, -14.688], [-5.394, 3.848, -14.686], [-13.41, 0.352, -14.648], [-8.076, 2.693, -14.649], [-14.752, 3.254, -14.644], [-9.415, 5.58, -14.617], [-12.076, 4.412, -14.607], [-10.744, 1.52, -14.609], [-1.386, 5.578, -13.726], [-6.72, 3.272, -13.712], [-2.715, 1.537, -13.718], [-8.074, 6.174, -13.691], [-14.756, 6.726, -13.699], [-4.064, 4.419, -13.707], [-5.405, 0.364, -13.7], [-13.424, 3.824, -13.665], [-0.042, 2.684, -13.676], [-12.08, 0.924, -13.656], [-9.404, 2.112, -13.642], [-10.742, 4.993, -13.612], [-0.711, 0.648, -13.002], [-2.052, 3.581, -13.004], [-3.382, 6.466, -12.992], [-7.4, 1.254, -12.937], [-6.09, 5.279, -12.937], [-15.43, 4.712, -12.907], [-4.725, 2.371, -12.918], [-14.078, 1.783, -12.889], [-8.704, 4.15, -12.875], [-12.761, 5.844, -12.871], [-11.432, 2.949, -12.855], [-10.059, 0.079, -12.837], [-4.178, 4.627, -11.294], [-0.051, 2.66, -11.245], [-1.448, 5.711, -11.227], [-7.889, 6.321, -11.214], [-6.609, 3.18, -11.211], [-13.487, 3.792, -11.185], [-14.927, 6.759, -11.194], [-12.08, 0.81, -11.151], [-9.395, 2.21, -11.148], [-10.61, 4.934, -11.129], [-3.93, 0.77, -10.867], [-2.608, 2.794, -10.665], [-10.017, 3.487, -8.811], [-15.928, 0.023, -8.761], [-8.043, 6.834, -8.699], [-13.964, 3.543, -8.688], [-6.131, 3.403, -8.689], [-12.006, 0.122, -8.663], [-4.022, 0.029, -8.547], [-2.008, 3.486, -8.409], [-11.988, 4.7, -7.821], [-15.977, 4.691, -7.822], [-4.104, 4.613, -7.806], [-9.984, 1.189, -7.809], [-14.006, 1.232, -7.789], [-6.08, 1.111, -7.788], [-8.071, 4.577, -7.778], [-1.933, 1.117, -7.752], [-6.02, 1.158, -5.325], [-8.027, 4.634, -5.325], [-2.007, 1.158, -5.325], [-4.013, 4.634, -5.325], [-14.047, 1.158, -5.325], [0.0, 4.634, -5.325], [-10.033, 1.158, -5.325], [-12.04, 4.634, -5.325], [-4.013, 2.317, -4.506], [-6.02, 5.793, -4.506], [0.0, 2.317, -4.506], [-2.007, 5.793, -4.506], [-12.04, 2.317, -4.506], [-14.047, 5.793, -4.506], [-8.027, 2.317, -4.506], [-10.033, 5.793, -4.506], [-4.013, 2.317, -2.048], [-6.02, 5.793, -2.048], [0.0, 2.317, -2.048], [-2.007, 5.793, -2.048], [-12.04, 2.317, -2.048], [-14.047, 5.793, -2.048], [-8.027, 2.317, -2.048], [-10.033, 5.793, -2.048], [-2.007, 3.476, -1.229], [-4.013, 6.951, -1.229], [-14.047, 3.476, -1.229], [0.0, 6.951, -1.229], [-10.033, 3.476, -1.229], [-12.04, 6.951, -1.229], [-6.02, 3.476, -1.229], [-8.027, 6.951, -1.229], [-2.007, 3.476, 1.229], [-4.013, 6.951, 1.229], [-14.047, 3.476, 1.229], [0.0, 6.951, 1.229], [-10.033, 3.476, 1.229], [-12.04, 6.951, 1.229], [-6.02, 3.476, 1.229], [-8.027, 6.951, 1.229], [0.0, 4.634, 2.048], [-2.007, 1.158, 2.048], [-12.04, 4.634, 2.048], [-14.047, 1.158, 2.048], [-8.027, 4.634, 2.048], [-10.033, 1.158, 2.048], [-4.013, 4.634, 2.048], [-6.02, 1.158, 2.048], [0.0, 4.634, 4.506], [-2.007, 1.158, 4.506], [-12.04, 4.634, 4.506], [-14.047, 1.158, 4.506], [-8.027, 4.634, 4.506], [-10.033, 1.158, 4.506], [-4.013, 4.634, 4.506], [-6.02, 1.158, 4.506], [-14.047, 5.793, 5.325], [0.0, 2.317, 5.325], [-10.033, 5.793, 5.325], [-12.04, 2.317, 5.325], [-6.02, 5.793, 5.325], [-8.027, 2.317, 5.325], [-2.007, 5.793, 5.325], [-4.013, 2.317, 5.325], [-3.942, 2.398, 7.756], [-14.063, 5.714, 7.757], [-12.082, 2.272, 7.764], [-1.992, 5.817, 7.761], [-10.055, 5.77, 7.81], [-5.976, 5.848, 7.802], [-0.045, 2.268, 7.806], [-14.093, 3.388, 8.589], [-3.943, 0.119, 8.6], [-12.128, 6.929, 8.625], [-16.027, 6.859, 8.643], [-5.896, 3.533, 8.654], [-1.99, 3.552, 8.716], [-8.035, 2.318, 8.068], [-10.21, 3.492, 8.804], [-7.996, 6.83, 8.836], [-1.026, 1.911, 11.06], [-15.723, 6.054, 11.067], [-12.857, 0.135, 11.082], [-2.326, 4.648, 11.082], [-14.269, 3.108, 11.083], [-3.711, 0.64, 11.084], [-11.502, 4.145, 11.067], [-5.138, 3.642, 11.096], [-10.271, 1.361, 11.098], [-6.449, 6.617, 11.12], [-8.964, 5.43, 11.126], [-7.73, 2.478, 11.181], [-0.295, 3.94, 12.752], [-13.68, 5.108, 12.762], [-1.662, 6.803, 12.757], [-14.999, 1.05, 12.757], [-12.333, 2.195, 12.789], [-4.334, 5.642, 12.793], [-3.023, 2.745, 12.788], [-5.669, 1.617, 12.808], [-10.987, 6.234, 12.821], [-7.015, 4.523, 12.835], [-9.67, 3.351, 12.904], [-8.344, 0.457, 12.913], [-0.98, 1.896, 13.509], [-15.689, 5.963, 13.548], [-2.321, 4.778, 13.553], [-14.347, 3.07, 13.561], [-3.662, 0.719, 13.579], [-13.01, 0.169, 13.574], [-6.332, 6.534, 13.604], [-11.681, 4.225, 13.592], [-10.344, 1.321, 13.602], [-5.003, 3.632, 13.606], [-9.005, 5.375, 13.634], [-7.668, 2.484, 13.612], [-15.695, 2.481, 14.503], [-2.312, 1.313, 14.516], [-0.977, 5.372, 14.516], [-14.358, 6.542, 14.528], [-13.023, 3.646, 14.544], [-4.989, 0.153, 14.562], [-3.652, 4.208, 14.551], [-11.684, 0.744, 14.561], [-7.665, 5.956, 14.605], [-10.351, 4.8, 14.6], [-6.33, 3.059, 14.584], [-9.01, 1.904, 14.611], [-0.31, 0.46, 15.244], [-1.639, 3.34, 15.248], [-15.024, 4.512, 15.263], [-2.979, 6.238, 15.272], [-13.69, 1.618, 15.276], [-12.358, 5.672, 15.287], [-4.32, 2.18, 15.295], [-5.657, 5.086, 15.303], [-11.025, 2.77, 15.31], [-6.987, 1.035, 15.32], [-9.687, 6.828, 15.329], [-8.329, 3.931, 15.333], [-11.682, 0.743, 17.14], [-10.345, 4.796, 17.147], [-9.007, 1.9, 17.15], [-14.354, 6.537, 17.116], [-13.018, 3.64, 17.128], [-2.31, 1.318, 17.11], [-0.973, 5.374, 17.105], [-15.69, 2.48, 17.109], [-4.988, 0.159, 17.132], [-3.649, 4.212, 17.118], [-7.668, 5.957, 17.148], [-6.329, 3.058, 17.143], [-13.685, 1.612, 17.861], [-12.349, 5.666, 17.87], [-11.013, 2.768, 17.883], [-0.304, 0.45, 17.844], [-15.022, 4.507, 17.849], [-4.32, 2.185, 17.858], [-2.98, 6.241, 17.847], [-1.642, 3.346, 17.843], [-7.0, 1.03, 17.88], [-5.66, 5.082, 17.868], [-9.677, 6.822, 17.887], [-8.339, 3.927, 17.886], [-13.015, 0.158, 18.888], [-11.68, 4.212, 18.899], [-10.344, 1.318, 18.908], [-15.688, 5.953, 18.868], [-14.352, 3.056, 18.877], [-3.65, 0.742, 18.876], [-2.311, 4.794, 18.867], [-0.973, 1.898, 18.865], [-6.331, 6.535, 18.898], [-4.99, 3.64, 18.886], [-9.007, 5.373, 18.91], [-7.671, 2.479, 18.906], [-12.344, 2.183, 19.633], [-11.009, 6.24, 19.64], [-9.675, 3.346, 19.645], [-15.016, 1.029, 19.61], [-13.681, 5.082, 19.618], [-2.98, 2.768, 19.605], [-1.64, 6.82, 19.602], [-0.303, 3.927, 19.604], [-5.661, 1.614, 19.624], [-4.32, 5.665, 19.61], [-8.338, 0.45, 19.643], [-7.0, 4.507, 19.635]]}, "structure_relaxed_in_r2scan": {"lattice_angstrom": [[0.0, 6.951, 0.0], [-16.053, 0.0, 0.0], [1.027, 1.807, 36.935]], "species": ["Mo", "Mo", "Mo", "Mo", "Mo", "Mo", "Mo", "Mo", "Mo", "Mo", "Mo", "Mo", "B", "B", "B", "B", "B", "B", "B", "B", "B", "B", "B", "B", "B", "B", "B", "B", "B", "B", "B", "B", "B", "B", "B", "B", "Mo", "Mo", "Mo", "Mo", "Mo", "Mo", "Mo", "Mo", "Mo", "Mo", "Mo", "Mo", "Ge", "Ge", "Ge", "Ge", "Ge", "Ge", "Ge", "Ge", "Ge", "Ge", "Ge", "Ge", "Ge", "Ge", "Ge", "Ge", "Ge", "Ge", "Ge", "Ge", "Ge", "Ge", "Ge", "Ge", "Ge", "Ge", "Ge", "Ge", "Ge", "Ge", "Ge", "Ge", "Ge", "Ge", "Ge", "Ge", "Ge", "Ge", "Ge", "Ge", "Ge", "Ge", "Ge", "Ge", "Ge", "Ge", "Ge", "Ge", "Ge", "Ge", "Ge", "Ge", "Ge", "Ge", "Ge", "Ge", "Ge", "Ge", "Ge", "Ge", "Ge", "Ge", "Ge", "Ge", "Ge", "Ge", "Ge", "Ge", "Ge", "Ge", "Ge", "Ge", "Ge", "Ge", "Ge", "Ge", "Ge", "Ge", "Ge", "Ge", "Ge", "Ge", "Ge", "Ge", "Ge", "Ge", "Ge", "Ge", "Ge", "Ge", "Ge", "Ge", "Ge", "Ge", "Ge", "Ge", "Ge", "Ge", "Ge", "Ge", "Ge", "Ge", "Ge", "Ge", "Ge", "Ge", "Ge", "Ge", "Ge", "Ge", "Ge", "Ge", "Ge", "Ge", "Ge", "Ge", "Ge", "Ge", "Ge", "Ge", "Mo", "Mo", "Mo", "Mo", "Mo", "Mo", "Mo", "Mo", "Mo", "Mo", "Mo", "Mo", "B", "B", "B", "B", "B", "B", "B", "B", "B", "B", "B", "B", "B", "B", "B", "B", "B", "B", "B", "B", "B", "B", "B", "B", "Mo", "Mo", "Mo", "Mo", "Mo", "Mo", "Mo", "Mo", "Mo", "Mo", "Mo", "Mo", "Mo", "Mo", "Mo", "Mo", "Mo", "Mo", "Mo", "Mo", "Mo", "Mo", "Mo", "Mo", "B", "B", "B", "B", "B", "B", "B", "B", "B", "B", "B", "B", "B", "B", "B", "B", "B", "B", "B", "B", "B", "B", "B", "B", "Mo", "Mo", "Mo", "Mo", "Mo", "Mo", "Mo", "Mo", "Mo", "Mo", "Mo", "Mo"], "cartesian_positions_angstrom": [[-2.004, 0.079, -15.506], [-0.649, 4.151, -15.495], [-3.351, 2.985, -15.489], [-4.696, 5.889, -15.449], [-7.375, 4.729, -15.469], [-6.029, 1.84, -15.462], [-15.374, 1.247, -15.462], [-14.048, 5.287, -15.447], [-8.716, 0.675, -15.454], [-12.712, 2.39, -15.446], [-11.37, 6.441, -15.436], [-10.044, 3.562, -15.422], [-2.678, 5.009, -14.743], [-4.024, 0.965, -14.716], [-1.342, 2.127, -14.759], [-6.697, 6.758, -14.712], [0.0, 6.167, -14.732], [-5.354, 3.862, -14.722], [-13.372, 0.359, -14.702], [-8.039, 2.703, -14.697], [-14.716, 3.269, -14.712], [-9.379, 5.59, -14.673], [-12.036, 4.413, -14.671], [-10.707, 1.529, -14.678], [-1.353, 5.594, -13.742], [-6.688, 3.28, -13.738], [-2.677, 1.544, -13.747], [-8.028, 6.174, -13.73], [-14.709, 6.738, -13.727], [-4.022, 4.436, -13.73], [-5.376, 0.398, -13.701], [-13.386, 3.834, -13.715], [0.0, 2.705, -13.727], [-12.048, 0.937, -13.71], [-9.368, 2.119, -13.695], [-10.706, 4.999, -13.666], [-0.668, 0.685, -13.056], [-1.991, 3.57, -13.05], [-3.353, 6.49, -13.01], [-7.376, 1.255, -12.981], [-6.051, 5.292, -12.937], [-15.383, 4.744, -12.934], [-4.675, 2.411, -12.981], [-14.045, 1.792, -12.928], [-8.698, 4.146, -12.929], [-12.7, 5.846, -12.947], [-11.381, 2.964, -12.926], [-10.038, 0.092, -12.948], [-4.565, 5.454, -10.836], [-0.208, 2.604, -11.19], [-1.434, 5.666, -11.245], [-7.887, 6.362, -11.212], [-6.447, 3.172, -11.211], [-13.644, 3.769, -11.167], [-15.05, 6.84, -11.146], [-12.061, 0.752, -11.16], [-9.423, 2.229, -11.113], [-10.6, 4.943, -11.084], [-3.514, 0.994, -10.916], [-3.038, 3.448, -10.731], [-10.043, 3.463, -8.712], [-15.971, -0.002, -8.712], [-8.056, 6.84, -8.693], [-14.007, 3.505, -8.669], [-6.116, 3.409, -8.665], [-12.018, 0.072, -8.669], [-4.059, -0.038, -8.595], [-2.042, 3.437, -8.473], [-12.02, 4.655, -7.806], [-16.024, 4.648, -7.819], [-4.086, 4.567, -7.727], [-10.012, 1.16, -7.797], [-14.018, 1.181, -7.787], [-6.085, 1.101, -7.805], [-8.071, 4.575, -7.772], [-1.978, 1.084, -7.784], [-6.02, 1.158, -5.325], [-8.027, 4.634, -5.325], [-2.007, 1.158, -5.325], [-4.013, 4.634, -5.325], [-14.047, 1.158, -5.325], [0.0, 4.634, -5.325], [-10.033, 1.158, -5.325], [-12.04, 4.634, -5.325], [-4.013, 2.317, -4.506], [-6.02, 5.793, -4.506], [0.0, 2.317, -4.506], [-2.007, 5.793, -4.506], [-12.04, 2.317, -4.506], [-14.047, 5.793, -4.506], [-8.027, 2.317, -4.506], [-10.033, 5.793, -4.506], [-4.013, 2.317, -2.048], [-6.02, 5.793, -2.048], [0.0, 2.317, -2.048], [-2.007, 5.793, -2.048], [-12.04, 2.317, -2.048], [-14.047, 5.793, -2.048], [-8.027, 2.317, -2.048], [-10.033, 5.793, -2.048], [-2.007, 3.476, -1.229], [-4.013, 6.951, -1.229], [-14.047, 3.476, -1.229], [0.0, 6.951, -1.229], [-10.033, 3.476, -1.229], [-12.04, 6.951, -1.229], [-6.02, 3.476, -1.229], [-8.027, 6.951, -1.229], [-2.007, 3.476, 1.229], [-4.013, 6.951, 1.229], [-14.047, 3.476, 1.229], [0.0, 6.951, 1.229], [-10.033, 3.476, 1.229], [-12.04, 6.951, 1.229], [-6.02, 3.476, 1.229], [-8.027, 6.951, 1.229], [0.0, 4.634, 2.048], [-2.007, 1.158, 2.048], [-12.04, 4.634, 2.048], [-14.047, 1.158, 2.048], [-8.027, 4.634, 2.048], [-10.033, 1.158, 2.048], [-4.013, 4.634, 2.048], [-6.02, 1.158, 2.048], [0.0, 4.634, 4.506], [-2.007, 1.158, 4.506], [-12.04, 4.634, 4.506], [-14.047, 1.158, 4.506], [-8.027, 4.634, 4.506], [-10.033, 1.158, 4.506], [-4.013, 4.634, 4.506], [-6.02, 1.158, 4.506], [-14.047, 5.793, 5.325], [0.0, 2.317, 5.325], [-10.033, 5.793, 5.325], [-12.04, 2.317, 5.325], [-6.02, 5.793, 5.325], [-8.027, 2.317, 5.325], [-2.007, 5.793, 5.325], [-4.013, 2.317, 5.325], [-3.964, 2.364, 7.757], [-14.059, 5.754, 7.762], [-12.058, 2.3, 7.766], [-2.006, 5.794, 7.767], [-10.048, 5.792, 7.79], [-5.995, 5.831, 7.793], [-0.016, 2.291, 7.8], [-14.064, 3.421, 8.61], [-3.969, 0.082, 8.626], [-12.098, 6.944, 8.623], [-16.046, 6.87, 8.644], [-5.924, 3.504, 8.645], [-1.993, 3.511, 8.672], [-8.01, 2.321, 7.898], [-10.105, 3.488, 8.69], [-8.012, 6.886, 8.723], [-1.103, 1.899, 11.018], [-15.758, 6.112, 11.088], [-12.757, 0.039, 11.071], [-2.332, 4.625, 11.07], [-14.204, 3.162, 11.101], [-3.777, 0.574, 11.116], [-11.32, 4.082, 10.963], [-5.224, 3.655, 11.106], [-10.232, 1.342, 11.049], [-6.57, 6.667, 11.061], [-8.946, 5.418, 11.112], [-7.736, 2.476, 11.138], [-0.32, 3.941, 12.823], [-13.72, 5.112, 12.836], [-1.663, 6.81, 12.864], [-15.029, 1.046, 12.833], [-12.339, 2.187, 12.796], [-4.315, 5.634, 12.872], [-3.009, 2.74, 12.866], [-5.67, 1.603, 12.86], [-10.999, 6.193, 12.858], [-7.014, 4.538, 12.873], [-9.678, 3.333, 12.956], [-8.352, 0.456, 12.956], [-0.985, 1.9, 13.577], [-15.7, 5.965, 13.623], [-2.326, 4.778, 13.619], [-14.357, 3.067, 13.616], [-3.666, 0.722, 13.648], [-13.025, 0.172, 13.616], [-6.329, 6.534, 13.642], [-11.701, 4.21, 13.627], [-10.356, 1.299, 13.63], [-5.005, 3.628, 13.654], [-9.013, 5.366, 13.662], [-7.672, 2.486, 13.647], [-15.703, 2.485, 14.571], [-2.313, 1.31, 14.595], [-0.985, 5.373, 14.596], [-14.367, 6.547, 14.6], [-13.032, 3.637, 14.602], [-4.994, 0.15, 14.633], [-3.654, 4.199, 14.621], [-11.691, 0.73, 14.608], [-7.674, 5.954, 14.654], [-10.358, 4.785, 14.648], [-6.336, 3.057, 14.642], [-9.018, 1.895, 14.66], [-0.317, 0.46, 15.336], [-1.643, 3.338, 15.332], [-15.037, 4.513, 15.349], [-2.982, 6.229, 15.36], [-13.696, 1.616, 15.346], [-12.369, 5.666, 15.341], [-4.325, 2.175, 15.369], [-5.668, 5.08, 15.365], [-11.036, 2.753, 15.36], [-6.996, 1.031, 15.375], [-9.694, 6.815, 15.39], [-8.336, 3.927, 15.393], [-11.692, 0.738, 17.174], [-10.352, 4.789, 17.181], [-9.012, 1.892, 17.186], [-14.363, 6.534, 17.166], [-13.028, 3.64, 17.165], [-2.324, 1.317, 17.155], [-0.982, 5.372, 17.146], [-15.695, 2.475, 17.156], [-5.001, 0.158, 17.173], [-3.659, 4.208, 17.167], [-7.676, 5.95, 17.186], [-6.335, 3.049, 17.179], [-13.69, 1.61, 17.9], [-12.357, 5.662, 17.905], [-11.023, 2.762, 17.914], [-0.314, 0.448, 17.882], [-15.027, 4.504, 17.89], [-4.328, 2.182, 17.91], [-2.992, 6.241, 17.893], [-1.651, 3.345, 17.885], [-7.005, 1.026, 17.921], [-5.668, 5.078, 17.907], [-9.686, 6.816, 17.92], [-8.346, 3.923, 17.919], [-13.025, 0.155, 18.937], [-11.689, 4.208, 18.94], [-10.353, 1.313, 18.95], [-15.698, 5.954, 18.921], [-14.357, 3.054, 18.926], [-3.661, 0.738, 18.931], [-2.32, 4.787, 18.92], [-0.986, 1.895, 18.914], [-6.335, 6.53, 18.942], [-4.998, 3.637, 18.936], [-9.015, 5.366, 18.953], [-7.676, 2.472, 18.951], [-12.356, 2.182, 19.681], [-11.019, 6.234, 19.686], [-9.683, 3.34, 19.694], [-15.033, 1.032, 19.665], [-13.691, 5.078, 19.673], [-2.992, 2.767, 19.665], [-1.653, 6.818, 19.652], [-0.313, 3.921, 19.657], [-5.669, 1.61, 19.688], [-4.332, 5.661, 19.667], [-8.341, 0.44, 19.693], [-7.006, 4.505, 19.684]]}}], "notes_on_the_results": {"notes": ["at hole barriers under 0.02 eV the Fermi level is inside r²SCAN's own valence band, whose holes may hold the barrier up"]}, "run_times": ["structure search with the learned potential PET-MAD (264 atoms): 1,783 s on 16 vCPUs (AMD EPYC).", "r²SCAN relaxation in our DFT code (264 atoms): 520 s on 60 vCPUs (AMD EPYC).", "r²SCAN single point in our DFT code (264 atoms): 401 s on 60 vCPUs (AMD EPYC)."]}